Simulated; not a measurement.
{"material": "amorphous SiO₂/largely crystalline HfO₂ with an oxide layer of 50% Ce and 50% Nb", "family": "dipole layers between amorphous silica and largely crystalline hafnia", "design": {"dopant": "Nb", "codopant": "Ce", "share": 50}, "added_cations_1e14_per_cm2": {"Ce": 3.63, "Nb": 3.63}, "method": "Learned potentials made this structure. NEP89 quenched the two films, and PET-MAD relaxed them, and then, with every mass set to 25 u, melted the middle of the stack at 5000 K, held it at 3200 K for 4.5 ps, cooled it to 1400 K in 9 ps and then to 100 K, and relaxed it. r²SCAN at 500 eV (PAW, Γ point, dipole correction) then relaxed it for up to 12 steps, towards 0.12 eV/Å. Atoms tagged 0 stayed where the potentials put them, and those tagged 2 moved as one body. The undoped stacks' and crystalline oxides' values were calculated beforehand in the DFT code, with the same PAW files. A threshold shift is the vacuum step of a blank, which is the same stack with a layer of HfO₂, less this stack's.", "check_against_measurements": "This method missed its check: for six elements, differences between mean shifts were 0.32 V off, where 0.25 was allowed and predicting no change gives 0.44. That supports a large change's direction, and not its size. The other quantities are unchecked. No measured shift was compared for Ce. No measured shift was compared for Nb.", "limits": "There is no silicon channel, gate metal or fixed charge, and the layer was put at the interface by hand. The potentials have no explicit long-range electrostatics. PET-MAD's energies favour large dipoles more than r²SCAN's do, so it probably exaggerates differences between layers. The slab's free faces can set its gap. The melt's height is fixed by an assumed volume for each oxide, which the added thickness mostly repeats.", "note": "This is one small glass. Its step scatters from glass to glass by 0.6 to 1.2 V, depending on the layer, so only the mean of many is a prediction. A state's shares are as the DFT code divides it among the atoms, and another division would give other shares.", "zero_of_the_shifts": "The blank only adds HfO₂ to HfO₂, which should shift nothing, yet its vacuum step lies 0.26 ± 0.05 V from that of the stack with no layer, for an unknown cause. So the zero of these shifts is unsure by about that much, and those from the blank were mostly more negative than the measured ones.", "threshold_shift_of_all_cells_V": {"mean": -0.477, "standard_error": 0.052, "cells": 123, "mean_from_the_stack_with_no_layer": -0.204}, "r2SCAN": {"vacuum_step_hafnia_less_silica_eV": -0.72, "slab_gap_eV": 1.243, "highest_filled_state_shares": {"O": 0.94, "Si": 0.0, "Hf": 0.05, "Ce": 0.01, "Nb": 0.0}, "lowest_empty_state_shares": {"O": 0.04, "Si": 0.0, "Hf": 0.0, "Ce": 0.96, "Nb": 0.0}, "threshold_shift_V": -1.121, "largest_force_left_eV_per_angstrom": 0.106, "dopants": {"Ce": {"effective_coordination_number": 5.3, "oxygen_bond_angstrom": 2.253, "share_of_its_oxygens_on_Si": 0.32, "share_of_its_oxygens_on_Hf": 0.53}, "Nb": {"effective_coordination_number": 4.33, "oxygen_bond_angstrom": 1.898, "share_of_its_oxygens_on_Si": 0.39, "share_of_its_oxygens_on_Hf": 0.44}}, "Si_O_Si_bridges": 40, "oxygens_on_one_Si": 16, "O_O_bonds": 0}, "structure_from_the_learned_potentials": {"cell_angstrom": [10.5, 10.5, 30.0], "elements": "O Si O Si O O Si Si O Si O Si O O O O Si O O O O Si Si O O O Si O O O O O Si O O O O Si O O O O Si O O Si Si Si O O O Si O O Si O O O O O O Si Si O O O O O Si Si Si Si O Hf O O Hf O O O Hf Hf O O O Hf O Hf O Hf O O Hf O O O O Hf O O O O O Hf Hf O O Hf Hf O O Hf Hf O Hf O O Hf O O O O O O O O Hf O Hf O Hf O O O O O O Hf O O O Hf Hf Hf O O O O O Ce Nb O O O O O Ce Nb O O Ce O O O Nb Nb O Ce O O", "tags": "00111000011111000101011110011001010101110110101111110011011000000000001111222222211212111121222212111111212122222222212111122221112212121111211111111111111111111111111111", "positions_angstrom": [[10.264, 2.8, 5.546], [2.263, 7.018, 7.09], [2.292, 4.622, 12.251], [5.47, 1.481, 11.915], [1.616, 7.533, 14.543], [3.798, 2.827, 8.335], [10.419, 5.594, 7.586], [8.931, 3.667, 6.055], [3.517, 6.931, 6.087], [0.239, 8.344, 14.354], [4.771, 2.536, 10.9], [3.698, 3.166, 9.884], [7.916, 4.305, 11.951], [3.839, 9.284, 9.94], [2.628, 7.058, 8.671], [5.298, 7.05, 7.911], [6.586, 6.3, 8.503], [8.418, 3.199, 14.715], [7.691, 7.498, 8.568], [9.033, 6.486, 10.632], [1.378, 5.684, 6.907], [9.117, 1.793, 14.338], [4.357, 0.518, 14.61], [9.037, 2.326, 9.954], [0.204, 0.571, 10.88], [4.754, 1.205, 6.394], [3.985, 2.627, 6.731], [5.957, 0.33, 10.896], [9.1, 1.462, 12.729], [5.816, 10.239, 8.364], [1.142, 0.468, 6.176], [0.522, 9.723, 13.569], [9.658, 3.0, 8.616], [7.177, 6.645, 12.454], [2.437, 2.69, 6.182], [0.124, 3.215, 11.712], [10.167, 6.987, 8.362], [7.764, 5.691, 11.221], [3.822, 4.773, 10.117], [5.344, 8.479, 13.445], [7.506, 3.908, 5.268], [1.427, 8.59, 10.645], [5.436, 9.701, 9.878], [3.308, 9.922, 7.486], [6.503, 2.27, 12.835], [5.055, 7.336, 6.324], [0.395, 9.716, 10.04], [9.072, 7.531, 9.4], [6.594, 5.686, 10.029], [6.059, 8.345, 10.517], [9.436, 9.016, 9.891], [3.513, 5.409, 11.57], [1.452, 8.335, 6.582], [1.031, 9.946, 8.583], [2.804, 8.028, 10.004], [2.258, 2.71, 10.42], [5.306, 8.948, 6.1], [3.441, 7.051, 11.21], [4.768, 5.539, 12.591], [5.923, 6.235, 5.458], [10.247, 4.506, 8.768], [1.723, 9.815, 7.161], [6.281, 4.722, 6.03], [6.855, 5.044, 7.519], [4.933, 3.802, 6.102], [8.547, 2.899, 7.438], [9.44, 5.187, 6.365], [0.447, 2.175, 8.031], [0.943, 2.064, 6.461], [4.836, 10.209, 7.059], [1.709, 3.125, 11.896], [9.8, 1.869, 11.334], [8.311, 0.539, 15.021], [2.522, 4.243, 19.894], [0.547, 6.386, 24.668], [0.542, 8.827, 24.73], [9.297, 2.44, 24.307], [2.293, 6.435, 22.709], [4.043, 6.384, 24.666], [2.294, 1.187, 22.725], [2.293, 7.681, 24.298], [9.175, 8.326, 20.878], [1.391, 2.596, 19.668], [9.293, 9.16, 22.916], [2.158, 9.153, 19.24], [5.796, 2.439, 24.307], [3.744, 9.992, 21.016], [5.357, 2.908, 21.075], [3.782, 3.561, 18.377], [2.325, 7.981, 20.872], [5.79, 6.439, 22.709], [3.547, 2.419, 20.863], [0.546, 5.022, 23.191], [2.294, 3.905, 22.91], [7.545, 8.828, 24.732], [0.544, 3.584, 24.726], [7.945, 10.031, 20.906], [9.294, 7.683, 24.3], [5.613, 0.356, 15.601], [5.971, 3.623, 15.949], [7.512, 7.259, 20.631], [2.097, 6.307, 19.716], [9.983, 8.707, 15.821], [0.391, 6.2, 18.405], [4.044, 10.274, 23.208], [0.108, 1.767, 15.028], [9.297, 6.435, 22.713], [7.772, 0.775, 19.328], [7.545, 10.275, 23.21], [5.796, 3.91, 22.912], [7.545, 1.142, 24.684], [2.295, 2.437, 24.308], [0.544, 10.274, 23.208], [9.298, 3.905, 22.908], [7.548, 5.022, 23.189], [0.548, 1.14, 24.684], [4.042, 8.826, 24.728], [9.262, 3.974, 20.595], [4.045, 1.14, 24.683], [4.434, 4.843, 20.953], [4.633, 7.602, 20.073], [9.866, 8.013, 19.012], [0.628, 10.33, 21.158], [5.795, 9.164, 22.92], [7.548, 3.584, 24.722], [5.795, 1.191, 22.725], [5.793, 7.682, 24.298], [9.659, 3.141, 17.175], [2.686, 8.449, 16.003], [0.674, 0.644, 18.537], [4.044, 5.021, 23.191], [2.293, 9.16, 22.917], [8.951, 2.244, 19.829], [9.295, 1.186, 22.727], [9.229, 5.137, 19.044], [7.542, 6.387, 24.662], [3.562, 0.748, 18.494], [2.142, 0.736, 20.264], [6.316, 5.503, 18.703], [7.364, 5.741, 15.196], [4.044, 3.583, 24.724], [0.26, 9.363, 17.741], [1.632, 0.661, 14.364], [4.4, 9.391, 18.905], [9.492, 7.386, 13.848], [6.155, 1.996, 19.607], [9.46, 6.155, 16.722], [3.32, 9.767, 14.517], [7.265, 1.744, 17.325], [4.901, 2.173, 17.385], [5.987, 6.242, 20.286], [4.536, 0.789, 13.027], [8.79, 10.212, 17.813], [6.191, 10.119, 18.298], [1.599, 10.116, 16.302], [7.316, 4.544, 21.122], [7.929, 4.143, 17.046], [5.508, 7.424, 12.121], [1.405, 4.517, 18.028], [2.04, 1.985, 12.954], [6.639, 4.138, 13.784], [0.493, 7.742, 21.361], [0.594, 4.626, 21.104], [1.338, 7.593, 17.28], [7.336, 10.405, 16.482], [8.525, 7.181, 15.496], [3.405, 1.642, 15.361], [1.081, 2.411, 17.491], [4.195, 8.405, 17.225], [7.319, 8.505, 16.109]]}, "structure_after_r2SCAN": {"cell_angstrom": [10.5, 10.5, 30.0], "elements": "O Si O Si O O Si Si O Si O Si O O O O Si O O O O Si Si O O O Si O O O O O Si O O O O Si O O O O Si O O Si Si Si O O O Si O O Si O O O O O O Si Si O O O O O Si Si Si Si O Hf O O Hf O O O Hf Hf O O O Hf O Hf O Hf O O Hf O O O O Hf O O O O O Hf Hf O O Hf Hf O O Hf Hf O Hf O O Hf O O O O O O O O Hf O Hf O Hf O O O O O O Hf O O O Hf Hf Hf O O O O O Ce Nb O O O O O Ce Nb O O Ce O O O Nb Nb O Ce O O", "tags": "00111000011111000101011110011001010101110110101111110011011000000000001111222222211212111121222212111111212122222222212111122221112212121111211111111111111111111111111111", "positions_angstrom": [[10.264, 2.8, 5.546], [2.263, 7.018, 7.09], [2.277, 4.586, 12.237], [5.438, 1.426, 11.886], [1.544, 7.385, 14.365], [3.798, 2.827, 8.335], [10.419, 5.594, 7.586], [8.931, 3.667, 6.055], [3.517, 6.931, 6.087], [0.157, 8.182, 14.174], [4.814, 2.542, 10.885], [3.71, 3.152, 9.887], [7.845, 4.25, 11.918], [3.822, 9.279, 9.932], [2.628, 7.058, 8.671], [5.298, 7.05, 7.911], [6.586, 6.3, 8.503], [8.341, 3.12, 14.679], [7.691, 7.498, 8.568], [9.01, 6.438, 10.616], [1.378, 5.684, 6.907], [9.012, 1.709, 14.274], [4.232, 0.396, 14.488], [9.002, 2.299, 9.917], [0.202, 0.577, 10.848], [4.754, 1.205, 6.394], [3.985, 2.627, 6.731], [5.955, 0.288, 10.88], [9.063, 1.445, 12.66], [5.816, 10.239, 8.364], [1.142, 0.468, 6.176], [0.421, 9.566, 13.384], [9.658, 3.0, 8.616], [7.156, 6.623, 12.426], [2.437, 2.69, 6.182], [0.1, 3.223, 11.628], [10.167, 6.987, 8.362], [7.736, 5.649, 11.211], [3.808, 4.761, 10.112], [5.348, 8.476, 13.404], [7.506, 3.908, 5.268], [1.417, 8.584, 10.643], [5.423, 9.673, 9.862], [3.308, 9.922, 7.486], [6.471, 2.125, 12.866], [5.055, 7.336, 6.324], [0.386, 9.706, 10.036], [9.068, 7.511, 9.407], [6.57, 5.673, 10.017], [6.033, 8.304, 10.474], [9.434, 8.993, 9.906], [3.484, 5.398, 11.559], [1.452, 8.335, 6.582], [1.031, 9.946, 8.583], [2.792, 8.023, 10.004], [2.286, 2.66, 10.428], [5.306, 8.948, 6.1], [3.412, 7.033, 11.201], [4.734, 5.52, 12.584], [5.923, 6.235, 5.458], [10.247, 4.506, 8.768], [1.723, 9.815, 7.161], [6.281, 4.722, 6.03], [6.855, 5.044, 7.519], [4.933, 3.802, 6.102], [8.547, 2.899, 7.438], [9.44, 5.187, 6.365], [0.447, 2.175, 8.031], [0.943, 2.064, 6.461], [4.836, 10.209, 7.059], [1.675, 3.094, 11.874], [9.778, 1.865, 11.288], [8.183, 0.432, 14.874], [2.384, 4.152, 19.746], [0.378, 6.301, 24.48], [0.372, 8.743, 24.542], [9.127, 2.355, 24.119], [2.123, 6.35, 22.522], [3.873, 6.3, 24.479], [2.124, 1.103, 22.538], [2.123, 7.596, 24.111], [9.019, 8.24, 20.705], [1.264, 2.496, 19.521], [9.124, 9.075, 22.728], [2.01, 9.05, 19.073], [5.626, 2.355, 24.119], [3.589, 9.885, 20.844], [5.225, 2.804, 20.904], [3.589, 3.434, 18.188], [2.168, 7.892, 20.72], [5.621, 6.354, 22.521], [3.422, 2.321, 20.707], [0.376, 4.937, 23.003], [2.124, 3.821, 22.722], [7.375, 8.743, 24.544], [0.375, 3.499, 24.538], [7.781, 9.946, 20.712], [9.124, 7.599, 24.112], [5.5, 0.232, 15.456], [5.831, 3.515, 15.813], [7.373, 7.15, 20.425], [1.99, 6.217, 19.572], [9.892, 8.572, 15.63], [0.27, 6.129, 18.293], [3.874, 10.189, 23.02], [0.002, 1.599, 14.959], [9.127, 6.351, 22.525], [7.639, 0.696, 19.137], [7.376, 10.191, 23.022], [5.626, 3.825, 22.724], [7.376, 1.057, 24.496], [2.125, 2.352, 24.12], [0.374, 10.189, 23.02], [9.128, 3.821, 22.72], [7.378, 4.937, 23.001], [0.378, 1.056, 24.496], [3.873, 8.741, 24.54], [9.107, 3.886, 20.431], [3.876, 1.055, 24.495], [4.292, 4.753, 20.762], [4.509, 7.51, 19.892], [9.725, 7.937, 18.837], [0.45, 10.229, 20.962], [5.626, 9.079, 22.732], [7.378, 3.5, 24.534], [5.625, 1.107, 22.538], [5.624, 7.597, 24.111], [9.598, 3.029, 17.032], [2.582, 8.296, 15.849], [0.58, 0.554, 18.337], [3.874, 4.937, 23.003], [2.124, 9.076, 22.729], [8.794, 2.185, 19.622], [9.125, 1.102, 22.539], [9.076, 5.036, 18.871], [7.373, 6.302, 24.474], [3.434, 0.643, 18.346], [1.988, 0.634, 20.094], [6.165, 5.356, 18.528], [7.264, 5.618, 15.118], [3.874, 3.498, 24.536], [0.152, 9.266, 17.572], [1.498, 0.495, 14.225], [4.272, 9.291, 18.748], [9.442, 7.185, 13.693], [6.02, 1.91, 19.42], [9.378, 6.044, 16.584], [3.217, 9.632, 14.35], [7.15, 1.65, 17.155], [4.79, 2.043, 17.233], [5.839, 6.138, 20.095], [4.398, 0.759, 12.92], [8.673, 10.12, 17.648], [6.06, 10.038, 18.11], [1.5, 9.966, 16.123], [7.153, 4.437, 20.937], [7.852, 4.014, 16.956], [5.495, 7.402, 12.093], [1.259, 4.441, 17.913], [1.928, 1.952, 12.944], [6.519, 4.04, 13.736], [0.331, 7.631, 21.17], [0.432, 4.552, 20.905], [1.226, 7.474, 17.127], [7.216, 10.252, 16.322], [8.457, 7.044, 15.342], [3.276, 1.486, 15.28], [1.039, 2.335, 17.321], [4.088, 8.315, 17.071], [7.239, 8.375, 15.95]]}, "run_times": ["melt and quench of 2 cells with the learned potential PET-MAD, 64 runs (170 atoms): 2,594 to 6,460 s each on 4 vCPUs (AMD EPYC, Intel Xeon).", "r²SCAN relaxation, 128 runs (170 atoms): 470 to 13,228 s each on 16 vCPUs (AMD EPYC, Intel Xeon).", "HSE06 single point, 4 runs (170 atoms): 803 to 1,091 s each on 16 vCPUs (AMD EPYC)."]}